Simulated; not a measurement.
{"formula": "ZrTiAl2", "space_group": "P4/mmm", "property": "Bader charges", "method": {"name": "r²SCAN, with Bader's analysis of the density", "program": "our DFT code", "known_error": "In our tests on over 100 crystals, our DFT code's and VASP's mean charges of an element differed by 0.01 e in the median, and by about 0.3 e at most, in perchlorates, where our DFT code's match a calculation with all the electrons."}, "notes": ["A Bader charge is not an oxidation state: in a salt it's usually smaller, and in an alloy it also counts how the atoms share the space.", "Our own script averages the atoms' charges, and gives any maximum of the density on a bond between two like atoms of a non-metal or metalloid to those atoms.", "Electrons between the atoms, as in an electride, count as an atom's unless the density has a maximum there."], "caution": "The crystal's structure or ground state is in some doubt; see the notes after the results.", "structure": {"cell": {"a": 2.939, "c": 8.174}, "sites": [["Zr", "1a", 0, 0, 0], ["Ti", "1b", 0, 0, 0.5], ["Al", "2h", 0.5, 0.5, 0.264]], "relaxed_in": "r²SCAN", "starting_structure": "a calculated one from the Alexandria database"}, "values": {"mean_charges_e": {"Zr": 0.75, "Ti": 0.78, "Al": -0.76}, "mean_basin_volumes_Å3": {"Zr": 17.1, "Ti": 13.4, "Al": 20.1}}, "ground_state": {"method": "r²SCAN", "program": "our DFT code", "energy_above_hull_meV_per_atom": 58, "magnetic_order": "ferromagnetic", "kind_of_order_is_decided_in_this_method": false}, "notes_on_the_results": {"notes": ["The remaining notes are on the crystal's structure and ground state.", "Another structure of this formula, one from Alexandria in space group P4/mmm too but with its atoms arranged differently, lies 28 meV per atom below the crystal.", "The magnetic order is undecided, since the lowest states are too close to rank with confidence. DFT often gives a metal weak moments that the real one lacks, so this one's may not be real."]}, "run_times": {"this_property": ["Our DFT code, r²SCAN single point with Bader charges (4 atoms, 3,072 k-points, spin-polarised): 96 s on 4 vCPUs (Intel Xeon)."]}}